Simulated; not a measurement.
{"formula": "Na2LiRhCl6", "space_group": "R3", "property": "spin–orbit splittings at the band edges", "method": {"name": "r²SCAN with spin–orbit coupling", "program": "dft", "known_error": "In our tests on 11 semiconductors with no atom heavier than tellurium, r²SCAN's split-off energies were typically 5% under the measured ones (in Carrier and Wei, arXiv:cond-mat/0403409), while its gaps are usually too narrow, and its spin splittings have had only one test against measurement (Sakano et al., arXiv:1205.3005)."}, "notes": ["The bands, and so the gap, were made self-consistent with spin–orbit coupling, with no atom moved.", "Coordinates of k are in the reciprocal axes of the conventional cell.", "The remaining notes are on the crystal's structure and ground state.", "In our tests on compounds of Rh, Ir, Pd, Pt or Au with oxygen or a halogen, the gap in r²SCAN was typically 30 to 50% narrower than HSE06's, which may itself be too wide."], "values": {"r²SCAN_gap_without_the_coupling_eV": 2.31, "r²SCAN_gap_with_the_coupling_eV": 2.27, "valence_top_at": "near k = (0.17, 0.31, 0.94)", "conduction_bottom_at": "near k = (0.14, 0.31, 1)", "valence_spin_splitting_meV": 19, "conduction_spin_splitting_meV": 2}, "structure": {"cell": {"a": 6.438, "c": 19.758}, "sites": [["Na", "3a", 0, 0, 0], ["Na", "3a", 0, 0, 0.4932], ["Li", "3a", 0, 0, 0.17], ["Rh", "3a", 0, 0, 0.8261], ["Cl", "9b", 0.0112, 0.7093, 0.897], ["Cl", "9b", 0.0168, 0.3101, 0.7579]], "relaxed_in": "r²SCAN", "starting_structure": "a calculated one from the Alexandria database"}, "ground_state": {"method": "r²SCAN", "program": "dft", "energy_above_hull_meV_per_atom": 19, "magnetic_order": "none"}, "notes_on_the_results": {"notes": ["Without the coupling, neither edge is a threefold level that lies clear of the other bands, so no split-off energy is given.", "Spins at the valence edge: the band's two branches lie 19 meV apart. The edge is a valley away from the k-points at which time reversal makes them meet, so it has no linear coefficient. Of such points the band comes nearest to the edge at the zone-boundary point k = (0, 0.5, 1), 7.4 meV lower, near which its branches part by 2αk, with α of 0.07 eV Å roughly along [3 −1 0], under 0.05 roughly along [1 3 −2], and next to nothing at right angles to both.", "Spins at the conduction edge: the band's two branches lie 1.7 meV apart. The edge lies 0.196 Å⁻¹ from the zone-boundary point k = (0, 0.5, 1), where time reversal makes them meet, and 8.3 meV lower than the band there. That is more than the splitting, so the edge has been moved by something else, and no linear coefficient describes it."]}, "run_times": {"this_property": ["r²SCAN+SOC single point with band energies (10 atoms, 50 k-points, with a search for the band edges over many further k-points): 29 s on 16 vCPUs (Intel Xeon)."]}}